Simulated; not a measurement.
{"formula": "Y2RhAu", "space_group": "P4/mmm", "property": "electric field gradients and quadrupole couplings", "method": {"name": "r²SCAN", "program": "dft", "known_error": "These runs use's own PAW data, which differ from the ground state's."}, "notes": ["The gradients are for atoms at rest. Vzz is the tensor's principal value of largest size. A coupling is the size of eQVzz/h, for the isotope's tabulated quadrupole moment Q (Stone, IAEA, INDC(NDS)-0833, 2021).", "Spin–orbit coupling is left out, which can move the gradients at and beside Au. In our tests it moved some heavy elements' by next to nothing, and Bi's in Bi₂Se₃ by over half."], "caution": "Some of these results are doubtful; see the notes after them.", "values": {"sites": {"Y": {"Vzz_1e21_V_per_m2": -0.63, "asymmetry": 0.0}, "Rh": {"Vzz_1e21_V_per_m2": 1.02, "asymmetry": 0.0}, "Au": {"Vzz_1e21_V_per_m2": -0.62, "asymmetry": 0.0, "Vzz_axis": "along c", "isotope": "197Au", "quadrupole_coupling_size_MHz": 8.18, "highest_NQR_line_MHz": 4.09}}}, "structure": {"cell": {"a": 3.481, "c": 7.103}, "sites": [["Y", "2g", 0, 0, 0.2368], ["Rh", "1c", 0.5, 0.5, 0], ["Au", "1d", 0.5, 0.5, 0.5]], "relaxed_in": "r²SCAN", "starting_structure": "a calculated one from the Alexandria database"}, "ground_state": {"method": "r²SCAN", "program": "dft", "energy_above_hull_meV_per_atom": 28, "magnetic_order": "none"}, "notes_on_the_results": {"notes": ["At Au, a coarser mesh of k-points changes the gradient by 23%.", "By Löwdin's projections in the DFT code, Au's d orbitals hold 9.60 electrons, and dxy + dx²−y² − (dxz + dyz)/2 − dz² is +0.01, with z along the axis of Vzz. These counts move charge from anions to cations, so they compare only between sites with like neighbours, and to about 0.03 electron. A positive imbalance makes Vzz more positive, but uneven p orbitals, which aren't counted, often outweigh it.", "The gradient at Au is less sure than the known error says. Those of linear gold(I) were 11 to 38% too small, and those of square-planar gold(III) up to 1.9 mm/s off, most of all where the measured one is near zero.", "At Y and Rh, a coarser mesh of k-points may change the gradient by up to a quarter, or by 0.04 × 10²¹ V/m² where it is small."]}, "run_times": {"this_property": ["r²SCAN single point with electric field gradients (4 atoms, 11,264 k-points): 1.7 min on 4 vCPUs (Intel Xeon).", "r²SCAN single point with electric field gradients on a coarser k-mesh as a check (4 atoms, 4,624 k-points): 65 s on 4 vCPUs (Intel Xeon).", "r²SCAN single point (4 atoms, 2,400 k-points): 15 s on 4 vCPUs (AMD EPYC).", "Together these used 12 vCPU-minutes."]}}